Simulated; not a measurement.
{"formula": "PuHICl", "space_group": "R3m", "property": "refractive index and optical absorption", "method": {"name": "r²SCAN+rVV10 by independent particles, moved to HSE06's gap, without excitons, local fields, phonons or spin–orbit coupling", "program": "dft", "known_error": "We have no test on magnets, and in our tests on 54 other crystals with direct gaps over 1.2 eV, it missed the refractive index measured below the gap by 3% on average."}, "notes": ["Spin–orbit coupling, which is left out, splits a partly filled f shell, and may change the gap and this spectrum markedly.", "The onsets share the error of HSE06's gap. We have no test on such magnets, and in our tests on four magnetic dioxides of actinides HSE06 missed the measured gap by 0.3 eV on average.", "The remaining notes are on the crystal's structure and ground state.", "A partly filled 5f shell has several states in r²SCAN, and a calculation can end in one that is up to 0.1 eV per atom above the lowest, with another gap and another ranking of the magnetic orders.", "r²SCAN puts the filled 5f levels of plutonium too high and the empty ones too low, so the real gap may be much wider than r²SCAN's, as it was by 1.5 to 2 eV in our tests of three dioxides.", "With spin–orbit coupling a gap in r²SCAN+rVV10 is usually too narrow, so it needn't be nearer the real one than the gap without.", "r²SCAN+rVV10 can choose the wrong magnetic order, or give one to a crystal that really has none."], "caution": "Some of these results are doubtful; see the notes after them.", "values": {"refractive_index_at_long_wavelengths": 2.07, "electronic_permittivity": 4.28, "refractive_index_at_589_nm": 2.13, "refractive_index_at_589_nm_by_polarisation": {"across c": 2.16, "along c": 2.07}, "birefringence_at_long_wavelengths": 0.079, "birefringence_at_589_nm": 0.107, "abbe_number": 20, "onset_of_direct_absorption_at_1_per_μm_eV": 3.02, "onset_above_band_gap_eV": 0.04, "onset_of_direct_absorption_at_10_per_μm_eV": 3.1, "direct_absorption_at_589_nm_per_μm": 0, "efficiency_of_an_ideal_solar_cell_0.5_μm_thick_by_direct_absorption_percent": 3.6}, "structure": {"cell": {"a": 3.982, "c": 21.243}, "sites": [["Pu", "3a", 0, 0, 0], ["H", "3a", 0, 0, 0.3369], ["I", "3a", 0, 0, 0.77], ["Cl", "3a", 0, 0, 0.5871]], "relaxed_in": "r²SCAN+rVV10", "starting_structure": "a calculated one from the Alexandria database"}, "ground_state": {"method": "r²SCAN+rVV10", "program": "dft", "energy_above_hull_meV_per_atom": 4, "magnetic_order": "antiferromagnetic"}, "notes_on_the_results": {"notes": ["Every transition is moved up by 2.40 eV, which makes the least direct gap 3.00 eV, as in HSE06. That is also its band gap, to within 0.02 eV.", "The transition across r²SCAN+rVV10's least direct gap is forbidden or nearly so: its Kane energy 2|p|²/m is under 0.01 eV. No transition at that point up to 3.0 eV higher has a mean Kane energy of 1 eV.", "The polarisations' onsets lie close together: their spread, from where one reaches 1 per μm to where all do, is 0.08 eV.", "Up to 10 eV, the mean ε₂, smoothed by 0.1 eV, has peaks of 0.89 at 3.3 eV and 1.7 at 5.7 eV.", "Sunlight (AM1.5G) offers 2.0 mA/cm² above the band gap of 2.98 eV, of which a film 500 nm thick on a mirror, with no reflection at its front, absorbs 1.5. With only the radiative loss of a perfect absorber with that gap, a film's efficiency would be 3.6%. That is as uncertain as the absorption near the edge.", "The shift exceeds the gap that it corrects, so the strength of the absorption near the edge is uncertain. Where that absorption is strong, the index is uncertain too, even at long wavelengths. In a magnet one shift for all transitions is crude, and those within an ion's own shell, which colour many such crystals, are missing. Its magnetic order, with its orbitals, has less symmetry than the given structure, and so adds to any difference between polarisations. Domains, or warmth, would average that part out. Local fields would lower the index and the absorption most for light polarised perpendicular to its layers. In our tests on four layered semiconductors, that index less the one within the layers was 0.2 to 0.6 too high, so a large birefringence may be half the real one, and a small one many times too small or of the wrong sign. With Pu, spin–orbit coupling could lower the edge by anything from almost nothing to about 1.2 eV, and no value from this spectrum is corrected for that. If p, d or f levels of Pu and I form a band edge, spin–orbit coupling mixes them, which can brighten a weak or forbidden transition, though not one that parity forbids. r²SCAN+rVV10 misplaces the f levels of Pu, so the transitions from or to them are unreliable.", "The order of its spins splits polarisations that the given structure makes alike, so the spread of the onsets is unsure, and the birefringence may owe something to that order.", "The remaining notes are on the crystal's structure and ground state.", "The ground state's moments on plutonium are the spins alone, without the orbital moments that spin–orbit coupling brings. The real moments on plutonium, and their order, may be quite different, or they may vanish.", "In its magnetic order, a distortion shifts atoms by up to 0.02 Å, which is averaged out in the structure that is given."]}, "run_times": {"this_property": ["HSE06 single point with band energies, 2 runs (16 atoms, 3×3×3 k-mesh, bands at 7 k-points, spin-polarised): 14 to 31 min each on 16 vCPUs.", "PBEsol+U single point, 2 runs (16 atoms, 6 k-points, spin-polarised): 15 s to 2.8 min each on 4 vCPUs (Intel Xeon).", "PBEsol+U search for the lowest filling of the orbitals (16 atoms, 6 k-points, spin-polarised, light settings): 3.9 min on 4 vCPUs (Intel Xeon).", "r²SCAN+rVV10 single point with independent-particle optics, 2 runs (16 atoms, 128 k-points, spin-polarised): 1.7 min (1 k-point for the optics, 72 empty bands) and 29 min (120 empty bands, k·p interpolation between the k-points) on 16 vCPUs.", "Together these used 21 vCPU-hours."]}}